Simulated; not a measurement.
{"formula": "CuGa(SO4)2", "space_group": "C2/m", "property": "large polarons", "method": {"name": "r²SCAN, by Fröhlich's model and Feynman's solution of it, from the band masses, the Born charges and the vibrations at Γ", "program": "dft", "known_error": "In our tests on six simple semiconductors and halides, the electrons' coupling lay within 20% of the value that follows from measurements in five (listed by Devreese, arXiv:cond-mat/0004497) and was half of it in CuCl (whose measured phonon we took from memory), and holes, edges of d or f bands and compounds of Pb, Bi or Po weren't tested."}, "notes": ["Masses are in electron masses, at the polar phonons' energy from each band edge, and α is the Fröhlich coupling. The model leaves out short-range forces, which can trap a carrier whatever its α.", "Here k is in the reciprocal vectors of the cell that is given.", "The remaining notes are on the crystal's structure and ground state.", "r²SCAN binds monovalent Cu in oxides too weakly against divalent Cu and the metal, by about 0.1 eV for each Cu atom in our test against measurement. So it makes Cu₂O unstable against CuO and Cu, though the real one is stable.", "r²SCAN puts Cu's and Ag's filled d levels too high, so such a compound's gap is typically 0.8 to 1.5 eV too narrow, and can close."], "caution": "Some of these results are doubtful; see the notes after them.", "structure": {"cell": {"a": 8.051, "b": 5.131, "c": 7.43, "beta": 99.29}, "sites": [["Cu", "2a", 0, 0, 0], ["Ga", "2c", 0, 0, 0.5], ["S", "4i", 0.3256, 0, 0.2922], ["O", "4i", 0.2254, 0, 0.1109], ["O", "4i", 0.226, 0, 0.4422], ["O", "8j", 0.064, 0.2655, 0.6899]], "relaxed_in": "r²SCAN", "starting_structure": "a calculated one, made by putting other elements into a structure from the Materials Project or the Crystallography Open Database and relaxing it with the learned potential PET-OMat"}, "values": {"electron_frohlich_coupling": 2.67, "electron_polaron_binding_meV": 148, "electron_polaron_mass_m_e": 0.94, "hole_frohlich_coupling": 12.4, "hole_polaron_binding_meV": null, "hole_polaron_mass_m_e": null, "mean_longitudinal_polar_phonon_meV": 54}, "ground_state": {"method": "r²SCAN", "program": "dft", "energy_above_hull_meV_per_atom": 41, "magnetic_order": "none"}, "notes_on_the_results": {"notes": ["ε∞ is 2.81 and ε₀ is 6.73, and 1/ε∞ − 1/ε₀, as a mean over directions, is 0.207. The longitudinal polar modes that screen most lie between 20 and 154 meV. One mean stands for them only roughly.", "Electrons, at Γ: the conductivity mass is 0.54, and α uses ⟨√m⟩² = 0.55. Summed over the polar modes, α is 2.67, and with a mean phonon of 53 meV the length √(ħ/2mω) is 11.4 Å. The polaron is bound by 148 meV, and its mass is 0.94.", "Holes, at a point near k = (0, 0.57, 0.5): the conductivity mass is 10, and α uses ⟨√m⟩² = 12. Summed over the polar modes, α is 12.44, and with a mean phonon of 54 meV the length √(ħ/2mω) is 2.4 Å. The polaron is bound by 1030 meV, and its mass is 6700. With the band's anisotropy, the coupling is taken to add to the polaron's mass as α = 14.35 would in a round band. By direction and band, the masses run from about 6.6 to 32 or more, so one mass stands for them only roughly. The polaron's binding and mass count as no value, since so strongly coupled a carrier may well trap itself and hop, which a large polaron's model doesn't describe."]}, "run_times": {"this_property": ["r²SCAN DFPT Γ-point phonons, permittivity and Born charges with their ground state (12 atoms, 108 k-points, further k-points of its own for the field's response): 94 s on 16 vCPUs (Intel Xeon).", "r²SCAN single point with band energies (12 atoms, 64 k-points, bands at 105 k-points): 32 s on 4 vCPUs (Intel Xeon).", "r²SCAN single point with band energies (12 atoms, 64 k-points, bands at 196 k-points): 10 s on 16 vCPUs (Intel Xeon).", "Together these used 30 vCPU-minutes."]}}